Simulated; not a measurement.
{"formula": "Cs2Li3GaO4", "space_group": "Ibam", "property": "relaxed structure and formation energy", "method": {"name": "r²SCAN", "program": "dft", "known_error": "On oxides and halides in our tests, it missed measured formation enthalpies by 0.07 eV per atom and volumes by 1% on average. Its competing phases and elements may have used one too. Put on one zero, their energies agreed within 0.13 meV per atom in nine of ten, but about one magnetic run in fifty ended in another state."}, "notes": ["A learned potential took the relaxation's first steps, and DFT finished it. No distortion of lower symmetry was looked for, except any that an order of spins or orbitals brings, so the crystal may be unstable against one.", "The hull is built from a list of measured and predicted phases of these elements, in the same method. Most of those were relaxed by a learned potential and then loosely by DFT, which in a few left the potential's cell as it was.", "A label such as Li1 counts that element's sites, in the structure's order.", "The formation energy is relative to bcc Cs, bcc Li, α-Ga and O₂ molecules.", "Our list of phases has no other structure of this formula, so none was compared.", "The gap in r²SCAN is typically 20 to 30% too narrow, by our tests."], "structure": {"cell": {"a": 5.021, "b": 9.987, "c": 11.854}, "sites": [["Cs", "8j", 0.2394, 0.1276, 0], ["Li", "4a", 0, 0, 0.25], ["Li", "8g", 0, 0.2404, 0.25], ["Ga", "4b", 0.5, 0, 0.25], ["O", "16k", 0.2329, 0.3822, 0.1765]], "relaxed_in": "r²SCAN", "before_relaxation": {"source": "a calculated one from the Materials Project", "space_group": "Ibam", "cell": {"a": 5.091, "b": 10.128, "c": 12.018}, "sites": [["Cs", "8j", 0.2386, 0.1275, 0], ["Li", "4a", 0, 0, 0.25], ["Li", "8g", 0, 0.2403, 0.25], ["Ga", "4b", 0.5, 0, 0.25], ["O", "16k", 0.2322, 0.3825, 0.1758]]}}, "values": {"formation_energy_eV_per_atom": -1.916, "energy_above_hull_meV_per_atom": 0, "cohesive_energy_eV_per_atom": 3.95, "band_gap_eV": 4.63, "gap_is_direct": false, "least_direct_gap_eV": 4.67, "density_g_per_cm3": 4.7, "volume_Å3_per_atom": 14.86, "magnetic_order": "none", "dimensions_of_bonding": 3, "is_polar": false, "nearest_neighbours_Å": {"Ga–O": 1.87, "Li–O": 1.98, "Cs–O": 3.22}, "neighbours": {"Cs": "8 O (2 at 3.22, 2 at 3.24 and 4 at 3.29 Å) [CsO₈ cube; 2 more O at 3.84 Å]", "Li1": "4 O at 1.98 Å [LiO₄, with angles of 95, 107 and 128°]", "Li2": "4 O (2 at 2.01 and 2 at 2.03 Å) [LiO₄, with angles of 92, 103, 105 and 128°]", "Ga": "4 O at 1.87 Å [GaO₄ tetrahedron, angles 102 to 125°]", "O": "1 Ga at 1.87 Å, 3 Li (1 at 1.98, 1 at 2.01 and 1 at 2.03 Å) and 4 Cs (1 at 3.22, 1 at 3.24 and 2 at 3.29 Å)"}, "shortest_distances_of_other_pairs_Å": {"Li–Li": 2.4, "Li–Ga": 2.51, "Cs–Li": 3.39, "Cs–Ga": 3.48, "Cs–Cs": 3.5}, "lowest_mixture_of_other_formulas": [{"formula": "Cs3GaO3", "space_group": "C2/m", "share_of_atoms": 0.467, "formation_energy_eV_per_atom": -1.701, "structure_is_from": "the Materials Project"}, {"formula": "Li5GaO4", "space_group": "Pbca", "share_of_atoms": 0.333, "formation_energy_eV_per_atom": -2.101, "structure_is_from": "the Materials Project"}, {"formula": "Li2O", "space_group": "Fm-3m", "share_of_atoms": 0.2, "formation_energy_eV_per_atom": -1.982, "structure_is_from": "the Materials Project"}], "energy_above_that_mixture_meV_per_atom": -26}, "notes_on_the_results": {"notes": ["Through its 4 O, Li1 shares edges with 2 Li and 2 Ga, and corners with 4 Li (Li–O–Li 128°). Through its 4 O, Li2 shares edges with 3 Li and 1 Ga, and corners with 2 Li (Li–O–Li 128°) and 2 Ga. Through its 4 O, Ga shares edges with 4 Li, and corners with 4 Li. That count leaves out Cs.", "The relaxed crystal is itself among the listed phases, one from the Materials Project, and the Materials Project or the COD lists a sample in its space group.", "No moments survive from a start with parallel spins.", "The band gap is indirect, from a point near k = (0.36, 0.3, 0) to Γ. The least direct gap lies at Γ. Here k is in the reciprocal axes of the conventional cell."]}, "run_times": {"relaxation_and_ground_state": ["r²SCAN single point, 2 runs (20 atoms): 12 s (144 k-points) and 13 s (45 k-points, spin-polarised) on 4 vCPUs.", "r²SCAN relaxation (20 atoms, 45 k-points, 5 steps): 9 s on 4 vCPUs (AMD EPYC 9R45).", "r²SCAN single point with band energies, 3 runs (20 atoms, 45 k-points): from 12 s (bands at 23 k-points) to 16 s (bands at 10 k-points) on 4 vCPUs (Intel Xeon 6975P-C), summing to 42 s.", "Together these used 5.1 vCPU-minutes."]}}